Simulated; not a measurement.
{"formula": "Sc2HfPt3", "space_group": "Immm", "property": "electric field gradients and quadrupole couplings", "method": {"name": "r²SCAN", "program": "dft", "known_error": "These runs use's own PAW data, which differ from the ground state's."}, "notes": ["The gradients are for atoms at rest. Vzz is the tensor's principal value of largest size. A coupling is the size of eQVzz/h, for the isotope's tabulated quadrupole moment Q (Stone, IAEA, INDC(NDS)-0833, 2021). A site's number counts its element's sites in the structure's order.", "Spin–orbit coupling is left out, which can move the gradients at and beside Hf and Pt. In our tests it moved some heavy elements' by next to nothing, and Bi's in Bi₂Se₃ by over half."], "caution": "Some of these results are doubtful; see the notes after them.", "structure": {"cell": {"a": 3.41, "b": 4.336, "c": 15.083}, "sites": [["Sc", "4i", 0, 0, 0.3226], ["Hf", "2b", 0, 0.5, 0.5], ["Pt", "2d", 0.5, 0, 0.5], ["Pt", "4i", 0, 0, 0.1407]], "relaxed_in": "r²SCAN", "starting_structure": "a calculated one from the Alexandria database"}, "values": {"sites": {"Sc": {"Vzz_1e21_V_per_m2": -0.81, "asymmetry": 0.8, "isotope": "45Sc", "quadrupole_coupling_size_MHz": 4.33, "highest_NQR_line_MHz": 0.866}, "Hf": {"Vzz_1e21_V_per_m2": 8.61, "asymmetry": 0.58, "isotope": "177Hf", "quadrupole_coupling_size_MHz": 701, "highest_NQR_line_MHz": 145}, "Pt1": {"Vzz_1e21_V_per_m2": 20.2, "asymmetry": 0.96, "Vzz_axis": "along a"}, "Pt2": {"Vzz_1e21_V_per_m2": 19.2, "asymmetry": 0.34, "Vzz_axis": "along a"}}}, "ground_state": {"method": "r²SCAN", "program": "dft", "energy_above_hull_meV_per_atom": 9, "magnetic_order": "none"}, "notes_on_the_results": {"notes": ["By Löwdin's projections in the DFT code, Pt1's d orbitals hold 8.97 electrons, and dxy + dx²−y² − (dxz + dyz)/2 − dz² is −0.03, with z along the axis of Vzz; Pt2's d orbitals hold 8.99 electrons, and dxy + dx²−y² − (dxz + dyz)/2 − dz² is −0.02, with z along the axis of Vzz. These counts move charge from anions to cations, so they compare only between sites with like neighbours, and to about 0.03 electron. A positive imbalance makes Vzz more positive, but uneven p orbitals, which aren't counted, often outweigh it.", "The gradient at Pt1 and Pt2 is what is left of large parts that cancel.", "At Sc and Hf, a coarser mesh of k-points may change the gradient by up to a quarter, or by 0.04 × 10²¹ V/m² where it is small.", "We haven't compared a gradient at Pt1 and Pt2 with measurement, so the known error doesn't cover it.", "Where the asymmetry is near 1, Vzz's sign and axis say little.", "The remaining notes are on the crystal's structure and ground state.", "The crystal's relaxation began in space group Pmmn with 12 atoms in the primitive cell, and ended within 0.03 Å of the higher symmetry of space group Immm.", "Spin–orbit coupling takes the ground state's density of states at the Fermi level from 0.51 to 0.40 per eV per atom."]}, "run_times": {"this_property": ["r²SCAN single point with electric field gradients (6 atoms, 3,456 k-points): 3.1 min on 4 vCPUs (Intel Xeon).", "r²SCAN single point with electric field gradients on a coarser k-mesh as a check (6 atoms, 1,875 k-points): 98 s on 4 vCPUs (Intel Xeon).", "r²SCAN single point (6 atoms, 972 k-points): 57 s on 4 vCPUs (Intel Xeon).", "Together these used 23 vCPU-minutes."]}}